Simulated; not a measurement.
{"formula": "CoTi2S4", "space_group": "Fd-3m", "property": "optical response and colour of a metal", "method": {"name": "r²SCAN", "program": "dft", "known_error": "In our tests on 21 metals, its reflectance near 633 nm missed the measured one by 4 percentage points in the median, but by 19 to 28 in copper, TiN and AuAl₂, and in an earlier test by 38 in VN."}, "notes": ["The spectrum is that of independent particles, without local fields or spin–orbit coupling. The free electrons' damping isn't calculated, but taken as 0.1 eV. The transitions between bands are smeared by 0.1 eV, and their lifetimes, which would smooth peaks and dips, are left out.", "A reflectance is a flat surface's at normal incidence, and the colour is that of its mirror reflection in daylight. They and ε are means over polarisations. The film is free-standing and has that mean ε, and the sunlight is AM1.5G. The sphere is far smaller than the wavelength, and a value for a range is a mean over photon energy. The dip is the lowest clear local minimum from 390 to 750 nm, and its place is only rough.", "These are the figures of the magnetic order that is given, and can change much with that order. The plasma energy and colour can be far off if the moments are false.", "The lowest plasmon is taken as the first energy at which ε₁ rises through zero with an ε₂ under 2, or under 5 if that zero is sharp. The strongest peak of energy loss can lie far higher. Over 8 eV ε₁ often grazes zero, so the plasmon can be many eV wide, and another zero could have counted. Its energy hasn't been tested against measurement.", "The remaining notes are on the crystal's structure and ground state.", "Without a U, r²SCAN can turn an insulating sulfide or selenide with moments into a metal, as r²SCAN did GaV₄S₈ in our tests, though most such metals had no gap in HSE06 either.", "r²SCAN can give a metal moments that are too large, or that the real one lacks, and can choose the wrong order."], "structure": {"origin_choice": 2, "cell": {"a": 10.037}, "sites": [["Co", "8a", 0.125, 0.125, 0.125], ["Ti", "16d", 0.5, 0.5, 0.5], ["S", "32e", 0.2543, 0.2543, 0.2543]], "relaxed_in": "r²SCAN", "starting_structure": "a calculated one from the Alexandria database"}, "values": {"unscreened_plasma_energy_of_free_electrons_eV": 1.37, "lowest_plasmon_eV": 20.62, "interband_onset_eV": null, "reflectance_percent": {"450 nm": 31, "550 nm": 28, "633 nm": 29, "650 nm": 29}, "permittivity_at_633_nm": {"ε1": 5.2, "ε2": 6.6}, "dip_in_reflectance": {"wavelength_nm": 560, "reflectance_percent": 27}, "interband_ε2": {"0.5 eV": 26, "0.75 eV": 12, "1 eV": 7.9, "1.25 eV": 8.3, "1.5 eV": 9.4, "2 eV": 6.5, "3 eV": 6.5, "5 eV": 7.9}, "colour_CIELAB": {"L*": 60, "a*": 0, "b*": -4, "C*": 4}, "sunlight_absorbed_by_an_opaque_piece_percent": 67, "daylight_through_a_10_nm_film_percent": 53, "absorption_of_a_small_sphere_in_water_um2_per_um3": {"400 to 700 nm": 14, "700 to 1350 nm": 6.9}, "mean_interband_ε2_from_800_to_2500_nm": 11}, "ground_state": {"method": "r²SCAN", "program": "dft", "energy_above_hull_meV_per_atom": 30, "magnetic_order": "ferrimagnetic"}, "notes_on_the_results": {"notes": ["The mean ε₁ first rises through zero at 0.17 eV, but with an ε₂ of 48 that is too damped to count as a plasmon. The lowest zero that is sharp, or has little loss, is the plasmon at 20.62 eV.", "Up to 8 eV, the mean ε₂ of the transitions between bands has local peaks of 8.5 at 2.6 eV, 9.3 at 4.2 eV and 6.1 at 6.6 eV. It is already over 1 at 0.3 eV, the lowest energy that is looked at, so no onset is given. A clear window, in which it stays under 1 just above the plasmon, is looked for only where the plasmon lies under 5 eV.", "Between 0.5 and 5 eV, a small sphere of it in water absorbs with its most prominent peak at 3.08 eV, where its cross-section for each volume is 20 μm² per μm³ and ε is 4.5 + 6.1i. By 5 eV that cross-section has risen further, to 38. The sphere's plasmon needs ε₁ near −3.5 and a small ε₂.", "The remaining notes are on the crystal's structure and ground state.", "The crystal lies 30 meV per atom above another structure of this formula, one from the Materials Project in space group C2/m."]}, "run_times": {"this_property": ["r²SCAN single point with independent-particle optics (14 atoms, 7×7×7 k-mesh, 170 bands, k·p interpolation between the k-points, spin-polarised): 3.9 min on 4 vCPUs (Intel Xeon)."]}}